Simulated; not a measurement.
{"property": "capture of carriers at a defect's level", "host": "Hf₀.₅Zr₀.₅O₂ in hafnia's polar orthorhombic form, with Hf and Zr in alternate (001) planes", "formula": "HfZrO4", "space_group": "Pc", "defect": "La on a site of Zr next to Mg on a site of Hf", "symbol": "La_Zr–Mg_Hf", "level": "(-2/-3)", "method": "Every value is calculated by DFT, and not measured, in our plane-wave PAW DFT code. Each is under its method's name: the screened hybrid HSE06; DD-r²SCAN, which is r²SCAN with a share of 1/ε∞ = 0.205 of unscreened exact exchange; the middle-range hybrid HISS; or plain r²SCAN, whose gap is too narrow. The cell has 144 sites, on r²SCAN's lattice, with one mean-value k-point and smooth cutoffs centred on 510 eV (HSE06 and HISS) and 540 eV (DD-r²SCAN and r²SCAN). Each charge's start came from a search of many sites, shapes and spins in r²SCAN and HSE06, on an earlier build. HSE06 relaxed those starts. To find two states that a downhill path joins, one charge's structure is then given the other charge and relaxed. Each method relaxed both states at those spins, and followed each along the line through the minima, with closed shells kept unpolarised. Lower electronic states were searched for at both minima's structures, and not at the other points. The points take a looser SCF tolerance than the default, which moved a test's energy by under 0.2 meV. Where the carrier leaves its orbital on the defect, the difference of the two curves is extended as a straight line. Levels have Kumagai and Oba's correction (Phys. Rev. B 89, 195205), and count from that method's own band edges. The ions beyond the cell are added, as a second vibration that a point charge displaces, to the relaxation energies, Huang–Rhys factors, light, barriers and cross-sections. Cross-sections follow Alkauskas, Yan and Van de Walle (Phys. Rev. B 90, 075202), on each method's anharmonic curves. All take HSE06's electron–phonon coupling with the bands within 26 meV of the edge, uncorrected for the cell's charge, and a point charge's Sommerfeld factor at HSE06's harmonic mean mass. That analysis is by our own code. There is no spin–orbit coupling, dispersion term, vibrational entropy or narrowing of the gap by vibrations.", "lab_check": {"result": "This kind missed most of the marks that were set before it was compared with measurements. Only its levels passed. The figures are HSE06's, mostly for Si, Ge and GaN, and no gate oxide or silicon nitride was checked.", "levels": "Passed in HSE06 and DD-r²SCAN, and missed in the other two. 55 of 57 were found, and missed by 0.13 eV on average (10% of the gap), and by up to 0.67. DD-r²SCAN's missed by 0.13, HISS's by 0.18 and r²SCAN's by 0.28. Differences within a host missed by 0.14 eV, which is 90% of their mean size, though those over 0.2 eV had the right sign in 93% of pairs. The only three in oxides (Ga₂O₃ and ZnO) were all about 0.4 eV too shallow (34 to 71% of their depth). HSE06's gaps of GaN and AlN are 8% too narrow, and the other hybrids' 5 to 16% too wide. Oxides' gaps may be further off.", "relaxation_energies": "Missed. 20 were too large by 0.17 eV on average (53% of the measured mean), as an offset and not a factor, and the other hybrids' were larger still. In GaN about 0.07 eV of that comes from how the measured ones are defined. Changes within a host were good to 28%, and those over 0.1 eV had the right sign in 96% of pairs. Ten phonon energies were 37% too low, largely as they leave out the ions beyond the cell.", "light": "Missed. All 16 energies were too low, by 0.45 eV on average (17%; DD-r²SCAN's missed by 12% and HISS's by 11%) and by up to 1.3 in ZnO, though changes over 0.2 eV within a host all had the right sign. Ten widths in GaN were within 11% on average, but their order was unreliable.", "cross_sections": "Missed badly. 30 of 44 got a value. The 16 that release under three times their relaxation energy were off by a median factor of 10, and by up to 10⁵. The other 14 were off by a median factor of about 6,000, and by up to 10¹⁰ or more, nearly all too low, as were all 7 at attractive centres.", "barriers": "Missed. The cross-sections' own had a value for only 11, which missed by 0.02 eV on average, or as much as their size. Of the 16 classical barriers on the curves, 8 were under 0.1 eV, and the rest were 0.12 to 2.3 eV. So a high barrier or a small cross-section here doesn't show that the real capture is slow."}, "known_error": "A random sample, of 69 levels of 25 defects, was repeated in HSE06 in a cell about twice as large, at one k-point. In gaps over 2 eV the levels moved by 0.3% of the gap on average, the relaxation energies by 1.5% of their mean and the barriers by 5% of theirs. In narrower gaps those were 1.3%, 7% and 27%, the last mostly in a few cases. Cross-sections typically moved under twofold, but at worst by over 10⁵ (in Ge). By the later, fuller set of those repeats, about one in nine distances between the minima, and one in seven Huang–Rhys factors, moved by 10% or more. Searching 26 crossings in all coordinates changed their barriers by about 20% of their mean, and lowered 5 by over 0.1 eV. In a small cell, VASP's HSE06 repeated 172 sums of the two relaxation energies to 0.3% of their mean in the wider gaps, and to 0.5% in the narrower. In one more it ended in another electronic state, and was 55% higher. A barrier that rests on an extended curve is rough. Searching 61 defects again, with three times the random moves, found a lower state at 7 of their 183 stable charges (4%).", "definitions": "Q is the mass-weighted distance along the straight line from the higher charge's minimum (x = 0) to the lower's (x = 1). A charge's relaxation energy is its energy at the other's structure above its own minimum. Its phonon energy is from the cell's curvature along Q about that minimum, and its Huang–Rhys factor counts the phonons in its relaxation. A barrier on the curves is the least classical energy at which the two states meet, with the carrier at its band's edge. Tunnelling or a crossing off the line can make a real activation energy far lower, and a repulsive centre's field adds to it. Marcus's is (released − λ)²/4λ, for the mean relaxation energy λ, where the two are within twofold. A capture is inverted if it releases more than the final charge's relaxation energy. Light's energies are vertical ones, between the level and that band's edge. They're given where they lie in the gap and both charges keep the carrier on the defect, and don't show that it glows. A width is at half height, for a Gaussian. It takes one vibration along the line for all those in the cell, and so is narrower than they would give wherever soft and stiff ones both take part. A cross-section is for direct capture by many phonons alone, into one final structure, and is the coefficient over √(3kT/m), with the density-of-states mass. It leaves out capture through excited or hydrogen-like states, other vibrations, Auger capture and light, so a real one can be far larger. The carrier is taken to be in its band, though many oxides trap holes by themselves. A host's atom between the sites, with an empty site beside it, has sometimes just swung aside by about 1 Å, with its bonds whole. A small v is a vacancy.", "notes_with_values_in_HSE06_unless_they_name_another_method": ["In this host HSE06 traps a hole with no defect, about 0.35 eV from its band's edge. So a defect binds one only by as much as its level is deeper than that.", "Some of these results are doubtful; see the notes after them."], "band_gap_eV": {"HSE06": 5.62, "DD-r²SCAN": 6.33, "HISS": 6.49, "r²SCAN": 4.47}, "level_above_valence_band_eV": {"HSE06": 1.55, "DD-r²SCAN": 1.93, "HISS": 2.03, "r²SCAN": 0.9}, "distance_between_the_minima_u½Å": {"HSE06": 2.66, "DD-r²SCAN": 2.62, "HISS": 2.62, "r²SCAN": 2.49}, "longest_move_of_an_atom_Å": {"HSE06": 0.24, "DD-r²SCAN": 0.24, "HISS": 0.25, "r²SCAN": 0.2}, "part_of_each_relaxation_energy_from_ions_beyond_the_cell_eV": 0.29, "states": [{"charge": -2, "net_spin_μB": 1, "structure_in_HSE06": "One La lies on a 7-fold site of Zr, with 8 O at 2.32 to 2.89 Å. One Mg lies on a 7-fold site of Hf, with 7 O at 2.01 to 2.53 Å. Those two atoms are 3.68 Å apart.", "relaxation_is_a_rough_one_from_an_extended_curve_in": "r²SCAN", "relaxation_energy_eV": {"HSE06": 1.17, "DD-r²SCAN": 1.23, "HISS": 1.39, "r²SCAN": 0.85}, "phonon_energy_meV": {"HSE06": 36, "DD-r²SCAN": 37, "HISS": 40, "r²SCAN": 31}, "Huang_Rhys_factor": {"HSE06": 28.0, "DD-r²SCAN": 29.0, "HISS": 31.0, "r²SCAN": 22.0}}, {"charge": -3, "net_spin_μB": 0, "structure_in_HSE06": "One La lies on a 7-fold site of Zr, with 8 O at 2.20 to 2.94 Å. One Mg lies on a 7-fold site of Hf, with 7 O at 1.99 to 2.51 Å. Those two atoms are 3.64 Å apart.", "relaxation_energy_eV": {"HSE06": 1.57, "DD-r²SCAN": 1.61, "HISS": 1.72, "r²SCAN": 1.29}, "phonon_energy_meV": {"HSE06": 38, "DD-r²SCAN": 39, "HISS": 40, "r²SCAN": 36}, "Huang_Rhys_factor": {"HSE06": 37.0, "DD-r²SCAN": 37.0, "HISS": 39.0, "r²SCAN": 31.0}}], "electron_capture": {"reaction": "La_Zr–Mg_Hf(-2) + e⁻ → La_Zr–Mg_Hf(-3)", "centre": "repulsive", "energy_released_eV": {"HSE06": 4.07, "DD-r²SCAN": 4.4, "HISS": 4.46, "r²SCAN": 3.56}, "Marcus's_barrier_eV": {"HSE06": 1.34, "DD-r²SCAN": 1.56, "HISS": 1.36, "r²SCAN": 1.44}, "emitted_light_eV": {"HSE06": 2.5, "DD-r²SCAN": 2.79, "HISS": 2.74, "r²SCAN": 2.27}, "its_width_at_0_K_eV": {"HSE06": 0.67, "DD-r²SCAN": 0.68, "HISS": 0.71, "r²SCAN": 0.62}, "absorbed_light_that_frees_the_carrier_eV": {"HSE06": 5.24, "DD-r²SCAN": 5.63, "HISS": 5.85}, "direct_multiphonon_cross_section_at_300_K_cm²": {"HSE06": "under 1e-24", "DD-r²SCAN": "under 1e-24", "HISS": "under 1e-24", "r²SCAN": "under 1e-24"}, "in_HSE06": {"coupling_eV_per_u½Å": 0.012, "coupling_taken_at": "La_Zr–Mg_Hf(-3)", "Sommerfeld_factor_at_300_K": 0.0004}}, "hole_capture": {"reaction": "La_Zr–Mg_Hf(-3) + h⁺ → La_Zr–Mg_Hf(-2)", "centre": "attractive", "energy_released_eV": {"HSE06": 1.55, "DD-r²SCAN": 1.93, "HISS": 2.03, "r²SCAN": 0.9}, "barrier_rests_on_an_extended_curve_in": "HSE06, DD-r²SCAN, HISS and r²SCAN", "barrier_on_the_curves_eV": {"HSE06": 0.05, "r²SCAN": 0.0}, "Marcus's_barrier_eV": {"HSE06": 0.01, "DD-r²SCAN": 0.05, "HISS": 0.04, "r²SCAN": 0.01}, "emitted_light_eV": {"HSE06": 0.38, "DD-r²SCAN": 0.7, "HISS": 0.64}, "its_width_at_0_K_eV": {"DD-r²SCAN": 0.5}, "absorbed_light_that_frees_the_carrier_eV": {"HSE06": 3.12, "DD-r²SCAN": 3.54, "HISS": 3.75, "r²SCAN": 2.2}, "doubts_on_the_cross_section": "With the coupling at La_Zr–Mg_Hf(-3) instead, HSE06 gives 8.9e-16 cm². A value over 1.7e-14 cm² passes what s-wave scattering allows at 300 K, so it only shows that the capture is very fast.", "direct_multiphonon_cross_section_at_300_K_cm²": {"HSE06": 2.7e-14, "DD-r²SCAN": 2.7e-15, "HISS": 6.4e-15, "r²SCAN": 7.7e-14}, "its_range_among_the_hybrids_in_decades": 1.0, "in_HSE06": {"coupling_eV_per_u½Å": 0.011, "coupling_taken_at": "La_Zr–Mg_Hf(-2)", "Sommerfeld_factor_at_300_K": 27.0, "coefficient_at_300_K_cm³_per_s": 2e-07, "cross_section_cm²": {"150 K": 4.3e-14, "450 K": 2.1e-14}, "its_activation_energy_near_300_K_eV": -0.01}}, "agreement_between_methods": {"the_level_lies": {"in the gap's lower half": "HSE06, DD-r²SCAN, HISS and r²SCAN"}, "the_lower_barrier_on_the_curves_is": {"the hole's": "HSE06, DD-r²SCAN, HISS and r²SCAN"}, "the_electron's_capture_is": {"inverted": "HSE06, DD-r²SCAN, HISS and r²SCAN"}, "the_hole's_capture_is": {"inverted": "HSE06, DD-r²SCAN, HISS and r²SCAN"}, "range_of_λ_among_the_hybrids_as_percent_of_its_mean": 13}, "atoms_in_HSE06": {"orbital_that_takes_the_carrier": "By Löwdin's projections at x = 0.5 and one k-point, which can make like atoms differ, it has 44% on O2 (mostly p), 33% on O13 (mostly p) and 6% on La1 (mostly d), and 3% on the half of the atoms that is furthest from the defect.", "bonds_and_near_distances_that_change_most_Å_from_-2_to_-3": ["O2–O13 2.11 → 2.46", "O5–Mg1 2.193 → 2.328", "O2–La1 2.321 → 2.196", "Zr2–O15 2.076 → 2.183", "Zr2–O2 2.067 → 1.962", "Hf1–O13 2.132 → 2.030", "Zr1–O13 2.194 → 2.119"], "columns": "atom | place at x = 0, in Å from the defect's middle | move to x = 1, in Å | moments at x = 0 and 1, in μB | Bader charges likewise", "nearest_atoms": ["La1 | -0.04 1.26 1.33 | -0.02 0.05 0.02 | 0.05 0.00 | 2.19 2.17", "Mg1 | 0.04 -1.26 -1.33 | 0.08 0.02 0.10 | 0.00 0.00 | 1.77 1.77", "O1 | -0.77 0.48 -1.93 | -0.01 -0.02 -0.02 | 0.00 0.00 | -1.42 -1.41", "O2 | 0.77 -0.74 0.49 | 0.05 0.24 -0.01 | 0.51 0.00 | -1.07 -1.40", "O3 | 1.25 -2.63 -2.45 | 0.00 0.01 -0.01 | 0.00 0.00 | -1.43 -1.43", "O4 | -1.29 -2.29 0.04 | 0.03 0.01 0.00 | 0.00 0.00 | -1.40 -1.41", "O5 | -1.49 -2.29 -2.53 | -0.01 -0.01 0.00 | 0.00 0.00 | -1.41 -1.39", "O6 | 1.90 -0.11 -2.06 | 0.02 0.00 -0.01 | 0.00 0.00 | -1.38 -1.38", "O7 | 1.31 2.57 2.69 | 0.01 0.02 0.02 | 0.00 0.00 | -1.38 -1.38", "O8 | -2.07 0.38 0.55 | -0.02 0.01 -0.01 | 0.00 0.00 | -1.35 -1.35", "O9 | -0.80 0.39 3.41 | -0.01 0.02 0.03 | 0.00 0.00 | -1.37 -1.37", "O10 | 1.52 2.57 -0.01 | 0.02 0.02 0.01 | 0.00 0.00 | -1.38 -1.38", "O11 | -1.30 2.89 0.01 | -0.01 0.03 -0.01 | 0.00 0.00 | -1.39 -1.40", "O12 | -1.45 2.84 2.67 | -0.03 0.04 0.03 | 0.01 0.00 | -1.38 -1.38", "O13 | 1.47 -2.70 0.18 | 0.00 -0.15 -0.04 | 0.38 0.00 | -1.14 -1.37", "Zr1 | -0.20 -3.54 1.33 | 0.04 -0.02 -0.04 | 0.00 0.00 | 2.73 2.72", "Hf1 | 2.79 -3.57 -1.24 | -0.02 -0.01 0.02 | 0.01 0.00 | 2.77 2.76", "Zr2 | 2.55 -1.28 1.37 | -0.13 -0.02 -0.10 | -0.01 0.00 | 2.72 2.71", "O14 | 3.32 -4.59 0.60 | 0.05 -0.06 0.00 | 0.02 0.00 | -1.36 -1.37", "O15 | 3.86 -2.26 2.65 | -0.01 0.02 -0.03 | 0.00 0.00 | -1.40 -1.40"]}, "curves_in_HSE06": {"columns": "x | Q in u½Å | the cell's energy in eV above its own minimum, of La_Zr–Mg_Hf(-2) | of La_Zr–Mg_Hf(-3). Brackets mark a point that the curve leaves out, as one charge's electrons are changing their state there or before it, and a dash one that wasn't obtained.", "points": ["-1.39 | -3.69 | 2.614 | (7.474)", "-1.05 | -2.79 | 1.420 | 5.679", "-0.71 | -1.89 | 0.620 | 3.927", "-0.37 | -0.98 | 0.159 | 2.465", "0.00 | 0.00 | 0.000 | 1.283", "0.25 | 0.66 | 0.065 | 0.710", "0.50 | 1.33 | 0.249 | 0.311", "0.75 | 1.99 | 0.530 | 0.077", "1.00 | 2.66 | 0.879 | 0.000", "1.34 | 3.56 | (1.304) | 0.135", "1.71 | 4.55 | – | 0.594", "2.10 | 5.58 | – | 1.395", "2.51 | 6.67 | – | 2.597"]}, "host_crystal": {"primitive_cell_Å": ["0.0000 5.0511 0.0000", "-0.0077 0.0000 5.0781", "5.2654 0.0000 -0.0080"], "supercell_matrix": [[-2, 1, -1], [1, -2, -1], [-1, -2, 1]], "nearest_image_Å": 12.5, "means_over_directions_in_r²SCAN": {"optical_permittivity": 4.88, "static_permittivity": 23.6, "mean_longitudinal_optical_phonon_meV": 83}, "masses_of_one_band_and_valley_in_HSE06": {"electron": {"density_of_states": 1.8, "harmonic_mean": 1.8}, "hole": {"density_of_states": 2.5, "harmonic_mean": 1.7}}}, "notes_on_the_results": {"notes_with_values_in_HSE06_unless_they_name_another_method": ["La_Zr–Mg_Hf(-2) is never the lowest charge (a negative U), by at least 0.26 eV: -1 and -3 are equal at 1.67 eV from the valence band's edge.", "This La_Zr–Mg_Hf(-3) lies 0.14 eV above the lowest that was found at that charge, and so is metastable. The level between the two charges' lowest states is at 1.40 eV from the valence band's edge.", "In the search for starts this pair at -3 lay above its separated parts at every Fermi level, so there it isn't bound, and would last only while they can't move."]}, "run_times": ["HSE06 relaxation and search for lower electronic states in our DFT code, 4 runs (144 atoms): 34 to 45 s each on one H100.", "HSE06 in our DFT code: both charges' relaxations, the points of both curves, and the searches for lower electronic states (144 atoms): 206 s on one H100.", "HSE06 relaxation of the perfect supercell, and band edges in the primitive cell, in our DFT code (144 atoms): 24 s on one H200.", "HSE06 electron–phonon couplings with the band edges in our DFT code (144 atoms): 184 s on one H100.", "DD-r²SCAN in our DFT code: both charges' relaxations, the points of both curves, and the searches for lower electronic states (144 atoms): 272 s on one H100.", "DD-r²SCAN relaxation of the perfect supercell, and band edges in the primitive cell, in our DFT code (144 atoms): 24 s on one H200.", "HISS in our DFT code: both charges' relaxations, the points of both curves, and the searches for lower electronic states (144 atoms): 317 s on one H100.", "HISS relaxation of the perfect supercell, and band edges in the primitive cell, in our DFT code (144 atoms): 34 s on one H200.", "r²SCAN in our DFT code: both charges' relaxations, the points of both curves, and the searches for lower electronic states (144 atoms): 1,082 s on 32 vCPUs (AMD EPYC 9755).", "r²SCAN relaxation of the perfect supercell, and band edges in the primitive cell, in our DFT code (144 atoms): 17 s on 32 vCPUs (AMD EPYC)."]}